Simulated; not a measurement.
{"formula": "ZrFeP", "space_group": "Pnma", "property": "surface energy and work function", "of": {"face": "(1 0 0)", "terminations": ["half a plane of Zr, with Zr at 0.39 Å beneath it as cut", "half a plane of Zr, with Fe at 0.66 Å beneath it as cut"]}, "method": {"name": "r²SCAN on a slab", "program": "dft", "known_error": "In our r²SCAN tests on four faces of Fe and Ni, work functions were 0.25 to 1.0 eV too low, and Fe's mean surface energy matched measurement; other magnets' are untested."}, "notes": ["The slab was started in the crystal's magnetic order, and no other was tried at the face.", "The surface stress is rough: in our test on one face of a metal, it went from 0.8 to 1.9 N/m with the mesh and the thickness.", "The moments are sizes, for each element's outermost atoms, however deep those lie. Each is within a sphere whose radius is about 0.4 of its atom's shortest bond, so a change in that bond at the face changes the value by that alone.", "The cut leaves half of one plane on each side, and a face that ends in a whole plane can have very different values.", "The cut breaks 22.0 Zr–Fe (2.89 to 3.11 Å), 16.5 Zr–P (2.66 to 2.73 Å), 11.0 Zr–Zr (3.20 to 3.41 Å), 7.3 Fe–Fe (2.65 Å) and 7.3 Fe–P (2.37 Å) bonds per nm², for the two new faces together.", "The slab's two sides differ, so its energy and stress are their means, and any pair of numbers is in the order of the terminations.", "The slab is bare and stoichiometric. A learned potential (PET-OMat) chose its cut and starting positions, from which r²SCAN relaxed it, with its middle held. A reconstruction may have been missed, and no other thickness was tried.", "The remaining notes are on the crystal's structure and ground state.", "r²SCAN puts the magnetic metals Cr, Fe and Co too low in energy beside many of their compounds, so one that has been made can seem unstable, most of all where that element is among its competing phases.", "r²SCAN can give a metal moments that are too large, or that the real one lacks, and can choose the wrong order."], "structure": {"cell": {"a": 6.412, "b": 3.598, "c": 7.571}, "sites": [["Zr", "4c", 0.0304, 0.25, 0.173], ["Fe", "4c", 0.1326, 0.25, 0.5625], ["P", "4c", 0.2699, 0.25, 0.8754]], "relaxed_in": "r²SCAN", "starting_structure": "a calculated one from the Materials Project", "slab": {"atoms": 48, "thickness_A": 12.8, "surface_cell": {"a": 3.6, "b": 15.14, "gamma": 90.0}}}, "values": {"mean_surface_energy_J_per_m2": 2.29, "work_function_eV": [3.32, 3.67], "mean_tensile_surface_stress_averaged_over_directions_N_per_m": 1.1, "outer_atoms_move_out_from_slab_middle_A": [{"Zr": -0.12}, {"Zr": -0.2}], "moment_within_spheres_of_topmost_atoms_μB": [{"Fe": {"least": 1.81, "greatest": 2.42}}, {"Fe": 2.52}], "their_moment_within_spheres_in_the_crystal_μB": [{"Fe": 2.31}, {"Fe": 2.31}]}, "ground_state": {"method": "r²SCAN", "program": "dft", "energy_above_hull_meV_per_atom": 22, "magnetic_order": "antiferromagnetic"}, "notes_on_the_results": {"notes": ["Another cut of this face gives 2.28 J/m², as the mean of its two sides."]}, "run_times": {"this_property": ["The learned potential PET-OMat, first guess at the structure, which DFT may not use (12 atoms): 12 s on 4 vCPUs (Intel Xeon).", "The learned potential PET-OMat, screening and relaxations of candidate slabs, 3 runs (at most 96 atoms): from 32 s (1 face) to 2.1 min (13 faces) on 16 vCPUs (Intel Xeon), summing to 3.2 min.", "r²SCAN relaxation in a fixed cell, 4 runs (spin-polarised, cell with vacuum): from 61 s (24 atoms, 66 k-points, 6 steps) to 6.1 min (48 atoms, 33 k-points, 6 steps) on 16 vCPUs (AMD EPYC), summing to 12 min.", "r²SCAN single point, 8 runs (spin-polarised): from 55 s (12 atoms, 1,344 k-points) to 6.2 min (48 atoms, 64 k-points, cell with vacuum) on 16 vCPUs (AMD EPYC), summing to 16 min.", "Together these used 8.3 vCPU-hours.", "These runs were for 4 cuts of its faces together."]}}